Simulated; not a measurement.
{"what": "The passage of one Nb atom through monolayer 1H-WSe₂ with O in place of one Se of the upper face.", "series": ["Metals through monolayer 1H-WSe₂ with O in place of one Se of the upper face (the metal changes)", "Nb through openings in monolayer 1H-WSe₂ (the opening changes)", "Nb through sheets with O in place of one chalcogen of the upper face (the sheet changes)"], "method": "Plane-wave PAW DFT in our DFT code, with a smooth cutoff about 540 eV, Gaussian smearing of 0.01 eV, a dipole correction and a search for lower electronic states at each minimum and top. Structures, and every value that names no other method, are from r²SCAN+rVV10 on Γ alone, at its own lattice constant. The values of HSE06+rVV10, rev-vdW-DF2, RPBE are single points at those structures, and not their own minima or saddles. HSE06's rVV10 has our DFT code's own fitted damping. RPBE has no dispersion. Each value under energies includes the change that r²SCAN+rVV10 gave on a Γ-centred 3×3 k-mesh. The periodic cell is neutral, with one guest, and the sheet free-standing, with no substrate, metal film or field. Energies are static, with no zero-point or thermal terms, and with collinear spin and no spin–orbit coupling.", "search": "The learned potential PET-MAD-S 1.6 proposed the structures: it dropped the atom on up to ten spots of each face (or of one, where they're alike) and put it at 16 random places in the sheet, all within 2.5 Å of the defect's middle, and relaxed 14 ways through, of which 3 had their minima relaxed in DFT. The minima and tops given here were then relaxed in r²SCAN+rVV10, with every atom free and the cell fixed, the tops by a climbing elastic band. The atom was also dropped into the widest channel in r²SCAN+rVV10 itself. The path is the lowest over all those hops, which may be joined through copies by symmetry. Hops that looked far lower than the highest weren't climbed. No search was made for a path on which one of the sheet's atoms goes on in the guest's place, so a lower route may exist.", "lab_check": "The barriers are unchecked, as we found no measured one for a metal's passage through a known opening. Against related measurements, mostly on supported sheets or bulk crystals, r²SCAN+rVV10 missed two of our marks. Taking a top under the free atom's energy plus 0.3 eV as passable, it gave 4 of 5 reported outcomes (3 of them inferred with DFT's help), but not the only one that was blocked, Au at bilayer silica. For K on graphene it gave a binding 46% (0.46 eV) stronger, and a height just over 7% lower, than those on graphite, against marks of 25% and 7%. It met our marks on 6 bond lengths in graphene's holes (1.2% off on average; 4 are EXAFS fits of N-doped carbon powders) and on adatoms' sites and magnetism (5 of 6 right, but not Co's site).", "known_errors": "The search can miss a lower path or minimum. A second one, with other random starts and twice the effort, moved 5 of 58 random cases' barriers by over 0.1 eV: one down by 0.4 eV (53%), and four up by 8 to 14%. Another learned potential led DFT to a barrier over 0.1 eV lower in 2 of 27 (by 4 to 5%), and to such a deeper minimum in 1 of 28 (by 7% of its binding). Cells about twice as large moved 10 barriers by 0.05 eV on average (1.5% of their mean, but 45% of the smallest), and their binding energies by up to 7%, though the cases that depend most on the k-mesh weren't among them. In 4 cases VASP, on the same structures, differed by up to 0.02 eV in the barrier (at most 8%) and up to 0.13 eV in the binding energy (29% of that one).", "definitions": "A minimum counts if the guest has pulled none of the sheet's atoms from its place and lies within 3.3 Å of the defect's axis, or else only where no other was found. A landing is the lowest such one that an atom dropped from that side relaxed into, which can lie within the sheet, or at which the proposed paths stopped at over 2.2 Å from the middle on that side, if the way from there has the same top. A barrier is the path's top over that landing, so it leaves out the energy to get away again afterwards. The binding energy is the free atom's and the empty sheet's, less that of the deepest minimum that counts, which needn't lie on the path. A height is over the sheet's middle plane, as that lies about the atom. The solid metal is bcc Nb.", "empty_sheet": {"cell": "W27Se53O1", "unstrained_lattice_constant_A": 3.299, "faces_are_alike": false, "widest_straight_channel_radius_to_the_nuclei_A": 1.84, "cell_moment_muB": {"r²SCAN+rVV10": 0.0, "HSE06+rVV10": 0.0, "rev-vdW-DF2": 0.0, "RPBE": 0.0}, "highest_filled_and_lowest_empty_level_from_the_upper_vacuum_eV": {"r²SCAN+rVV10": [-5.39, -3.72], "HSE06+rVV10": [-5.61, -3.57]}, "about": "This is the lowest form that was found from starts near the plain cut. One whose atoms have hopped to other sites could be lower.", "largest_move_as_the_opening_relaxed_A": 0.24}, "free_atom_moment_muB": {"r²SCAN+rVV10": 5.0, "HSE06+rVV10": 5.0, "rev-vdW-DF2": 5.0, "RPBE": 5.0}, "outcome": "A trap lies on the path, out of which the atom has to climb about 3.4 eV in r²SCAN+rVV10, more than the barrier from above. On the way from below the atom meets a trap, out of which it has to climb about 2.4 eV in r²SCAN+rVV10, more than the barrier from that side. The highest hop stays outside the sheet, on one face, so the crossing itself is easier than the barrier. In r²SCAN+rVV10 the cell's moment is 3 μB at the upper landing and 1 at the top, so the barrier assumes that the spin changes freely on the way. In its deepest minimum the guest has taken the site of one W, which it has pushed 1.9 Å away. That minimum still counts, as that atom keeps at least half of its bonds.", "energies": {"barrier_from_above_eV": {"r²SCAN+rVV10": 1.1, "HSE06+rVV10": 1.2, "rev-vdW-DF2": 0.78, "RPBE": 0.72}, "barrier_from_below_eV": {"r²SCAN+rVV10": 0.58, "HSE06+rVV10": 0.66, "rev-vdW-DF2": 0.18, "RPBE": 0.36}, "binding_energy_eV": {"r²SCAN+rVV10": 2.99, "HSE06+rVV10": 3.12, "rev-vdW-DF2": 3.53, "RPBE": 2.46}, "top_over_the_free_atom_eV": {"r²SCAN+rVV10": -1.13, "HSE06+rVV10": -1.1, "rev-vdW-DF2": -1.82, "RPBE": -0.89}, "top_over_the_deepest_minimum_eV": {"r²SCAN+rVV10": 1.86, "HSE06+rVV10": 2.02, "rev-vdW-DF2": 1.72, "RPBE": 1.57}, "deepest_minimum_over_the_solid_metal_eV": {"r²SCAN+rVV10": 3.77}, "top_over_the_solid_metal_eV": {"r²SCAN+rVV10": 5.64}, "deepest_minimum_over_an_adatom_on_the_perfect_sheet_eV": {"r²SCAN+rVV10": -1.29, "HSE06+rVV10": -1.36, "rev-vdW-DF2": -1.55, "RPBE": -1.24}, "top_over_an_adatom_on_the_perfect_sheet_eV": {"r²SCAN+rVV10": 0.57, "HSE06+rVV10": 0.66, "rev-vdW-DF2": 0.16, "RPBE": 0.33}}, "agreement": {"barrier_from_above": "The 4 functionals span 0.48 eV (44% of r²SCAN+rVV10's value), and agree on the sign.", "binding_energy": "The 4 functionals span 1.07 eV (36% of r²SCAN+rVV10's value), and agree on the sign.", "top_over_the_free_atom": "The 4 functionals span 0.93 eV (82% of r²SCAN+rVV10's value), and agree on the sign."}, "landing_from_above": {"height_A": 2.46, "nearest_neighbours_A": {"O": [2.08], "Se": [2.43, 2.78, 2.79], "W": [2.71, 3.41]}, "guest_hirshfeld_moment_muB": 1.93, "guest_bader_charge_e": 1.1, "sheet_bonds_opened": ["Se–W from 2.54 to 3.37 Å"], "largest_move_of_a_sheet_atom_A": 0.69, "cell_moment_muB": {"r²SCAN+rVV10": 3.0, "HSE06+rVV10": 3.0, "rev-vdW-DF2": 3.0, "RPBE": 3.0}, "highest_filled_and_lowest_empty_level_from_the_upper_vacuum_eV": {"r²SCAN+rVV10": [-4.01, -3.63], "HSE06+rVV10": [-4.13, -3.44]}}, "landing_from_below": {"height_A": -3.18, "nearest_neighbours_A": {"Se": [2.53, 2.54, 2.54], "W": [3.14]}, "guest_hirshfeld_moment_muB": 3.1, "guest_bader_charge_e": 0.8, "largest_move_of_a_sheet_atom_A": 0.2, "cell_moment_muB": {"r²SCAN+rVV10": 5.0, "HSE06+rVV10": 5.0, "rev-vdW-DF2": 5.0, "RPBE": 5.0}, "highest_filled_and_lowest_empty_level_from_the_upper_vacuum_eV": {"r²SCAN+rVV10": [-4.45, -3.77], "HSE06+rVV10": [-4.61, -3.6]}}, "deepest_minimum": {"height_A": 0.48, "nearest_neighbours_A": {"O": [2.01], "Se": [2.52, 2.58, 2.6, 2.7], "W": [2.54, 2.86, 3.02, 3.22, 3.46]}, "guest_hirshfeld_moment_muB": 0.12, "guest_bader_charge_e": 1.48, "sheet_bonds_opened": ["Se–W from 2.53 to 4.09 Å", "O–W from 2.06 to 3.57 Å", "Se–W from 2.55 to 4.70 Å", "Se–W from 2.53 to 3.52 Å"], "sheet_bonds_made": ["Se–W from 4.08 to 2.56 Å"], "largest_move_of_a_sheet_atom_A": 1.95, "cell_moment_muB": {"r²SCAN+rVV10": 1.0, "HSE06+rVV10": 1.0, "rev-vdW-DF2": 1.0, "RPBE": 1.0}, "highest_filled_and_lowest_empty_level_from_the_upper_vacuum_eV": {"r²SCAN+rVV10": [-4.88, -4.42], "HSE06+rVV10": [-5.14, -4.28]}}, "top_of_the_path": {"height_A": -2.48, "nearest_neighbours_A": {"Se": [2.34, 2.49, 2.52], "W": [2.59]}, "guest_hirshfeld_moment_muB": 0.82, "guest_bader_charge_e": 1.0, "sheet_bonds_opened": ["Se–W from 2.54 to 3.71 Å"], "largest_move_of_a_sheet_atom_A": 1.13, "cell_moment_muB": {"r²SCAN+rVV10": 1.0, "HSE06+rVV10": 1.0, "rev-vdW-DF2": 1.0, "RPBE": 1.0}, "highest_filled_and_lowest_empty_level_from_the_upper_vacuum_eV": {"r²SCAN+rVV10": [-4.4, -3.96], "HSE06+rVV10": [-4.52, -3.8]}, "energy_of_bending_the_sheet_alone_eV": 3.46}, "lower_minimum_with_an_atom_of_the_sheet_out_of_its_place": {"under_the_deepest_that_counts_eV": 1.45, "height_A": 2.13, "from_the_axis_A": 0.64, "nearest_neighbours_A": {"O": [1.72], "Se": [2.73, 2.73], "W": [2.74, 2.74, 3.16]}, "sheet_bonds_opened": ["O–W from 2.06 to 3.56 Å", "O–W from 2.06 to 4.08 Å", "O–W from 2.06 to 4.08 Å"]}, "path": {"about": "From above to below, in r²SCAN+rVV10, without the finer mesh. Energies count from the landing from above, and the images' include the smearing's entropy.", "steps": [{"minimum_eV": 0.0, "height_A": 2.46, "nearest_neighbours_A": {"O": [2.08], "Se": [2.43, 2.78, 2.79], "W": [2.71, 3.41]}}, {"hop": "climbed", "top_eV": 0.18, "images_height_A": [2.46, 2.05, 1.96, 1.67, 1.73, 1.7, 2.13], "images_eV": [0.0, 0.11, 0.18, -0.47, -0.51, -1.64, -2.26], "images_cell_moment_muB": [3.0, 1.0, 1.0, 1.0, 1.0, 1.0, 1.0]}, {"minimum_eV": -2.26, "height_A": 2.13, "nearest_neighbours_A": {"O": [1.72], "Se": [2.73, 2.73], "W": [2.74, 2.74, 3.16]}}, {"hop": "climbed", "top_eV": 0.13, "images_height_A": [2.13, 1.94, 1.74, 1.75, 1.45, 1.11, 0.8, 0.38, -0.02], "images_eV": [-2.26, -1.69, -1.28, -0.32, -0.2, -0.1, 0.13, -0.13, -0.36], "images_cell_moment_muB": [1.0, 1.0, 1.0, 1.0, 1.0, 1.0, 1.0, 1.0, 1.0]}, {"minimum_eV": -0.36, "height_A": -0.02, "nearest_neighbours_A": {"O": [2.07], "W": [2.52, 2.65, 2.69, 3.4], "Se": [2.54, 2.63, 2.7, 2.73, 2.75]}}, {"hop": "climbed", "top_eV": 0.82, "images_height_A": [-0.02, -0.34, -0.54, -0.81, -1.14, -1.21, -1.51, -1.72, -2.18], "images_eV": [-0.36, 0.17, 0.36, 0.37, 0.82, 0.16, -0.1, -0.54, -1.51], "images_cell_moment_muB": [1.0, 1.0, 1.0, 1.0, 1.0, 1.0, 1.0, 1.0, 1.0]}, {"minimum_eV": -1.51, "height_A": -2.18, "nearest_neighbours_A": {"Se": [2.32, 2.68, 2.69], "W": [2.69, 2.69, 3.17]}}, {"hop": "climbed", "top_eV": 1.1, "images_height_A": [-2.18, -2.18, -2.29, -2.33, -2.48, -2.83, -3.18], "images_eV": [-1.51, -1.38, -0.33, 0.64, 1.1, 0.84, 0.53], "images_cell_moment_muB": [1.0, 1.0, 1.0, 1.0, 1.0, 3.0, 5.0]}, {"minimum_eV": 0.53, "height_A": -3.18, "nearest_neighbours_A": {"Se": [2.53, 2.54, 2.54], "W": [3.14]}}], "crosses_this_far_from_the_axis_A": 1.5}, "structures": {"about": "Cartesian positions in Å, from r²SCAN+rVV10, of the guest and of 24 of the sheet's atoms about its way.", "cell": [[14.846, 8.572, 0.0], [-14.846, 8.572, 0.0], [0.0, 0.0, 17.0]], "empty": ["W 3.28 -1.89 -0.03", "W 1.55 0.89 -0.09", "Se 3.20 0.01 1.63", "Se 3.30 0.01 -1.69", "Se -4.93 2.85 1.68", "Se -4.95 2.86 -1.65", "W -1.55 0.89 -0.09", "O 0.00 0.00 0.94", "Se 0.00 0.00 -1.90", "W -3.29 3.79 0.00", "Se -1.61 2.77 1.63", "Se -1.66 2.85 -1.69", "W 0.00 3.79 -0.03", "Se 1.61 2.77 1.63", "Se 1.66 2.85 -1.69", "W -3.28 -1.89 -0.03", "Se -1.59 -2.78 1.63", "Se -1.64 -2.86 -1.69", "W 0.00 -1.79 -0.09", "Se 1.59 -2.78 1.63", "Se 1.64 -2.86 -1.69", "W -4.93 0.96 0.00", "Se -3.20 0.01 1.63", "Se -3.30 0.01 -1.69"], "landing_from_above": ["Nb -1.32 0.03 2.40", "W 3.30 -1.89 -0.08", "W 1.65 0.93 -0.17", "Se 3.24 0.01 1.57", "Se 3.36 0.01 -1.77", "Se -4.97 2.88 1.73", "Se -4.96 2.84 -1.62", "W -1.41 0.90 -0.17", "O 0.15 0.00 0.92", "Se 0.09 -0.04 -1.95", "W -3.30 3.76 0.04", "Se -1.57 2.70 1.65", "Se -1.68 2.87 -1.71", "W 0.01 3.78 -0.05", "Se 1.64 2.77 1.58", "Se 1.67 2.88 -1.76", "W -3.31 -1.86 0.13", "Se -1.54 -2.67 1.76", "Se -1.69 -2.82 -1.62", "W 0.06 -1.81 -0.11", "Se 1.64 -2.78 1.61", "Se 1.65 -2.88 -1.73", "W -5.00 0.98 0.09", "Se -3.73 -0.12 2.06", "Se -3.29 0.02 -1.55"], "landing_from_below": ["Nb -1.73 1.00 -3.36", "W 3.28 -1.89 -0.02", "W 1.56 0.90 -0.11", "Se 3.19 0.01 1.63", "Se 3.33 0.01 -1.69", "Se -4.93 2.85 1.68", "Se -4.98 2.87 -1.67", "W -1.54 0.89 -0.23", "O -0.02 0.01 0.86", "Se 0.13 -0.08 -2.03", "W -3.32 3.80 -0.01", "Se -1.60 2.73 1.54", "Se -1.66 2.98 -1.78", "W 0.03 3.80 -0.05", "Se 1.60 2.76 1.62", "Se 1.68 2.85 -1.71", "W -3.27 -1.92 -0.05", "Se -1.59 -2.77 1.62", "Se -1.63 -2.89 -1.71", "W 0.00 -1.80 -0.11", "Se 1.58 -2.77 1.63", "Se 1.65 -2.89 -1.69", "W -4.95 0.98 -0.01", "Se -3.17 0.03 1.54", "Se -3.42 -0.05 -1.78"], "deepest_minimum": ["Nb -0.45 -1.56 0.26", "W 3.75 -1.83 0.16", "W 1.48 0.99 -0.06", "Se 3.17 0.07 1.72", "Se 3.23 0.00 -1.70", "Se -4.94 2.86 1.73", "Se -4.97 2.86 -1.61", "W -1.65 1.02 -0.04", "O -0.12 0.26 1.06", "Se -0.04 0.01 -1.89", "W -3.31 3.82 0.03", "Se -1.65 2.85 1.68", "Se -1.71 2.90 -1.69", "W -0.03 3.81 -0.01", "Se 1.57 2.82 1.67", "Se 1.63 2.88 -1.69", "W -3.44 -1.91 0.09", "Se -1.83 -2.93 1.86", "Se -1.77 -2.81 -1.57", "W 1.61 -1.91 -1.18", "Se 1.66 -2.72 1.25", "Se 1.57 -3.55 -2.84", "W -4.97 0.97 0.06", "Se -3.27 0.05 1.70", "Se -3.37 0.00 -1.61"], "top_of_the_path": ["Nb -1.35 0.63 -2.72", "W 3.30 -1.89 -0.07", "W 1.61 0.89 -0.26", "Se 3.17 0.03 1.56", "Se 3.50 0.03 -1.71", "Se -4.94 2.87 1.76", "Se -5.00 2.87 -1.63", "W -1.68 0.95 -0.17", "O -0.04 0.04 0.63", "Se 0.82 -0.22 -2.64", "W -3.34 3.76 0.04", "Se -1.59 2.79 1.61", "Se -1.68 2.95 -1.78", "W 0.01 3.80 -0.09", "Se 1.58 2.70 1.54", "Se 1.70 2.88 -1.77", "W -3.33 -1.96 -0.04", "Se -1.56 -2.73 1.54", "Se -1.69 -2.87 -1.79", "W -0.06 -1.76 -0.26", "Se 1.53 -2.72 1.52", "Se 1.66 -2.93 -1.72", "W -4.98 1.01 0.08", "Se -3.23 -0.02 1.63", "Se -3.50 -0.09 -1.70"]}, "run_times": ["relaxation with r²SCAN+rVV10 in our DFT code (3 atoms): 8 s on 8 vCPUs (AMD EPYC).", "starting structures, relaxed by the learned potential PET-MAD-S 1.6 (81 atoms): 41 s on 4 vCPUs (AMD EPYC).", "r²SCAN+rVV10 relaxations in our DFT code, with searches for lower electronic states, 24 runs (81 to 82 atoms): 166 to 2,659 s each on 16 vCPUs (AMD EPYC, AMD EPYC 9755, Intel Xeon).", "a search for resting places and paths, by the learned potential PET-MAD-S 1.6 (82 atoms): 2,226 s on 8 vCPUs (AMD EPYC).", "r²SCAN+rVV10 climbing elastic band in our DFT code, with a search for lower electronic states at its top, 10 runs (82 atoms): 1,670 to 6,355 s each on 16 vCPUs (AMD EPYC, AMD EPYC 9755, Intel Xeon).", "single points in our DFT code, with searches for lower electronic states, by r²SCAN+rVV10, rev-vdW-DF2, RPBE, 6 runs (1 to 82 atoms): 75 to 2,721 s each on 16 vCPUs (AMD EPYC, AMD EPYC 9755, Intel Xeon).", "HSE06+rVV10 single point in our DFT code, started from r²SCAN+rVV10's, with searches for lower electronic states, 5 runs (1 to 82 atoms): 41 to 64 s each on one H100.", "single points in our DFT code, with searches for lower electronic states, by r²SCAN+rVV10 (81 atoms): 337 s on 16 vCPUs (Intel Xeon 6975P-C).", "HSE06+rVV10 single point in our DFT code, started from r²SCAN+rVV10's, with searches for lower electronic states (81 atoms): 51 s on one H200.", "r²SCAN+rVV10 relaxation of the solid metal in our DFT code (1 atoms): 9 s on 8 vCPUs (AMD EPYC)."]}